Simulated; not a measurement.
{"formula": "Fe9Ir3B4", "space_group": "Pm", "property": "orbital make-up of the electronic states", "method": {"name": "r²SCAN, with Löwdin's projections of the states", "program": "our DFT code", "known_error": "In our tests on 61 crystals, our DFT code and VASP agreed within 0.05 eV on a centre and 1 point on a share nine times in ten, but another choice of orbitals often changes a share by 10 to 60% of itself, and typically moves a centre by 0.1 eV, or by 0.3 for an early metal's d and 0.7 for a metal's p."}, "notes": ["Our DFT code projects the states on free atoms' orbitals, made orthogonal by Löwdin's method, and our own script averages over energy, so counts and shares are approximate.", "A shell's centre is the mean energy of the middle 80% of its filled states, over all its element's atoms, and its marks are the means around their 10% and 90% points. Its count includes its share of the bonds, so a formally empty shell has one too.", "Energies are from the Fermi level, and states are counted down to −12 eV, or −17 for B 2p. A shell may have gaps between its marks, so its centre is a mean and needn't be a level. Weight in a distant band can pull a mark far out, and the centre too.", "Densities of states are of both spins, and are converged to about 5%, except beside narrow peaks and in dips. Those at the Fermi level are averaged over about 0.1 eV, so beside a steep edge they take in its tail.", "The rest of the states lies in shells that aren't named, such as most elements' outer s, or in no orbital, as between the atoms. Most metals' empty p shells aren't projected on, so their neighbours' counts and shares take in part of that weight.", "These states are calculated without spin–orbit coupling, which would split Ir 5d.", "The remaining notes are on the crystal's structure and ground state.", "r²SCAN puts the magnetic metals Cr, Fe and Co too low in energy beside many of their compounds, so one that has been made can seem unstable, most of all where that element is among its competing phases.", "r²SCAN can give a metal moments that are too large, or that the real one lacks, and can choose the wrong order."], "structure": {"cell": {"a": 4.39, "b": 7.063, "c": 5.462, "beta": 90.26}, "sites": [["Fe", "1a", 0, 0, 0], ["Fe", "2c", 0.0279, 0.3001, 0.2977], ["Fe", "2c", 0.244, 0.3025, 0.8008], ["Fe", "2c", 0.5336, 0.1861, 0.1462], ["Fe", "2c", 0.7461, 0.1923, 0.658], ["Ir", "1a", 0.2583, 0, 0.5023], ["Ir", "1b", 0.5035, 0.5, 0.449], ["Ir", "1b", 0.7646, 0.5, 0.9502], ["B", "1a", 0.4616, 0, 0.8545], ["B", "1a", 0.7946, 0, 0.3627], ["B", "1b", 0.302, 0.5, 0.0933], ["B", "1b", 0.9684, 0.5, 0.592]], "relaxed_in": "r²SCAN", "starting_structure": "a calculated one from the Materials Project"}, "values": {"filled_shells": {"Fe 3d": {"electrons_per_atom": 6.7, "centre_eV": -2.99, "lower_mark_eV": -5.4, "upper_mark_eV": -0.9}, "Ir 5d": {"electrons_per_atom": 7.9, "centre_eV": -3.86, "lower_mark_eV": -6.7, "upper_mark_eV": -1.1}, "B 2p": {"electrons_per_atom": 2.8, "centre_eV": -4.97, "lower_mark_eV": -7.3, "upper_mark_eV": -1.9}}, "states_at_the_fermi_level_per_eV_per_atom": 0.5, "mean_states_per_eV_per_atom_in_ranges_from_the_fermi_level": {"−1.5 to 0 eV": 0.73, "−0.3 to 0 eV": 0.45, "0 to 0.3 eV": 0.56, "0 to 1.5 eV": 0.67}, "shares_at_the_fermi_level_percent": {"Fe 3d": 67, "Ir 5d": 18, "B 2p": 7, "the rest": 8}, "states_at_the_fermi_level_per_eV_per_atom_of_its_element": {"Fe 3d": 0.59, "Ir 5d": 0.47, "B 2p": 0.13}}, "ground_state": {"method": "r²SCAN", "program": "our DFT code", "energy_above_hull_meV_per_atom": 42, "magnetic_order": "ferromagnetic"}, "notes_on_the_results": {"notes": ["Within 1.5 eV of the Fermi level the density of states, per eV and atom and averaged over about 0.1 eV, is highest (1.04) at the upper end of that range. Within 1.5 eV of the Fermi level it is lowest (0.44) at −0.15 eV."]}, "run_times": {"this_property": ["Our DFT code, r²SCAN single point with density of states (16 atoms, 280 k-points, 1,800-point k-mesh for the density of states, spin-polarised): 5.4 min on 16 vCPUs (AMD EPYC)."]}}